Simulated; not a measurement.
{"formula": "In2S3", "space_group": "R-3c", "property": "point defect", "of": {"defect": "S on In's site"}, "method": {"name": "DD-RSH-CAM supercell at one k-point, with the atoms held where r²SCAN left them after a search in PBEsol, and corrected for its size", "program": "VASP 6.6.1, with our DFT code for the band gap and the permittivities, and pydefect 0.10.1 for the correction", "known_error": "This sort of defect wasn't checked systematically, but donors' levels deeper than 0.1 eV were 0.4 eV from measured ones on average, and anion vacancies' 0.2 eV."}, "notes": ["Charges from +3 to −1 were calculated, in a supercell of 50 atoms whose images lie 9.6 Å apart. There, at one mean-value k-point, away from Γ, VASP relaxed 17 defect structures with PBEsol, and then, with r²SCAN, the best at each charge that the defect held. A relaxation stops, often at its first step in the second functional, once it is predicted to gain under 4 meV more in the first or 8 meV in the second, and that gain is counted. One that runs out of steps may have up to 50 meV left. The size correction (after Kumagai and Oba) uses a static permittivity of 17 to 22 by axis.", "Only the nearest neighbours are listed, so longer bonds may be left out.", "The remaining notes are on the crystal's structure and ground state.", "The measured crystal that matches it was made under high pressure, and may be only metastable at normal pressure.", "A real form can lie above another if it is made at high pressure or temperature. DFT can also misrank two forms, as r²SCAN puts rutile above anatase, and hcp Co above bcc."], "caution": "Some of these results are doubtful; see the notes after them.", "values": {"host_band_gap_eV": 1.57, "stable_charges": [1, 0, -1], "transition_levels": [{"charges": "+1/0", "above_valence_band_eV": 1.45, "below_conduction_band_eV": 0.12}, {"charges": "0/-1", "above_valence_band_eV": 1.46, "below_conduction_band_eV": 0.11}]}, "structure": {"cell": {"a": 6.6, "c": 17.729}, "sites": [["In", "12c", 0, 0, 0.1456], ["S", "18e", 0.2996, 0, 0.25]], "relaxed_in": "r²SCAN", "starting_structure": "a measured one from the Crystallography Open Database"}, "ground_state": {"method": "r²SCAN", "program": "our DFT code", "energy_above_hull_meV_per_atom": 21, "magnetic_order": "none"}, "notes_on_the_results": {"notes": ["VASP then ran DD-RSH-CAM on three of the defect's structures and on the perfect cell, with the atoms held. Those are the states that were stable in r²SCAN or might become so, and the hybrid hasn't tested any other charge. The valence-band top is the perfect cell's highest level, moved by r²SCAN's step from its k-point to the true top, and the gap of 1.6 eV is DD-RSH-CAM's by our DFT code. DD-RSH-CAM's share of exact exchange falls from 100% at short range to 13% at long range, which is the inverse of the crystal's electronic permittivity, and is half way between at 0.4 Å.", "As the Fermi level rises through the gap, the defect's charge goes from +1 to 0, then −1. (+1/0) lies 1.45 eV above the valence-band top and 0.12 eV below the conduction-band bottom. (0/−1) lies 1.46 eV above the valence-band top and 0.11 eV below the conduction-band bottom.", "Counting from the valence-band top, the study from r²SCAN's energies, in HSE06's gap of 1.4 eV, has (+1/−1) at 1.28 eV. That puts (+1/−1) 0.11 eV below HSE06's conduction-band bottom.", "At a charge of +1, it has 3 S at 2.07 to 2.33 Å, where In had 6 S at 2.57 to 2.71 Å (of which 3 S are now 2.97 to 3.03 Å away), and lies 0.6 Å off the site. At a charge of 0, with one unpaired electron and 65% of the atoms' spin on two S, it has 3 S at 2.08 to 2.88 Å, where In had 6 S at 2.57 to 2.71 Å (of which 3 S are now 2.90 to 3.04 Å away), and lies 0.5 Å off the site. At a charge of −1, it has 3 S at 2.15 to 2.51 Å, where In had 6 S at 2.57 to 2.71 Å (of which 3 S are now 3.57 to 3.60 Å away), and lies 1.2 Å off the site.", "At a charge of +1, DD-RSH-CAM leaves a force of 0.7 eV/Å, net of any in the perfect cell, on an atom, so that state might gain up to some tenths of an eV by relaxing.", "The charge 0 is stable by only 0.01 eV, which is within this method's error, so it may not be stable at all. The level (0/−1) lies so near the conduction-band bottom that the charge −1 may not be stable.", "The remaining notes are on the crystal's structure and ground state.", "The crystal lies 21 meV per atom above another structure of this formula, a measured one (COD 4000813) in space group I4_1/amd.", "At its size, the gap in r²SCAN is typically 20 to 40% too narrow, by our tests, and can be under half the real one."]}, "run_times": {"this_property": ["Our DFT code, r²SCAN DFPT permittivity and Born charges with their ground state (10 atoms, 100 k-points, 8×8×8 k-mesh for the density and further k-points of its own for the field's response): 31 s on 16 vCPUs (AMD EPYC).", "Our DFT code, RPA@r²SCAN dielectric matrix at one q-point with its ground state (10 atoms, 4 k-points, 930 empty bands, 150 eV screening cutoff): 15 s on 16 vCPUs (AMD EPYC).", "Our DFT code, DD-RSH-CAM single point (10 atoms, 4×4×4 k-mesh): 32 s on 16 vCPUs (AMD EPYC).", "Our DFT code, DD-RSH-CAM's screened stand-in single point with band energies (10 atoms, 4×4×4 k-mesh, bands at 2 k-points): 51 s on 16 vCPUs (AMD EPYC).", "Our DFT code, r²SCAN single point (10 atoms, 50 k-points): 3 s on 4 vCPUs (AMD EPYC 9R45).", "Our DFT code, HSE06 single point with band energies (10 atoms, 4×4×4 k-mesh, bands at 2 k-points): 26 s on 16 vCPUs (AMD EPYC).", "Our DFT code, r²SCAN single point with band energies (10 atoms, 108 k-points, bands at 4 k-points): 4 s on 4 vCPUs (AMD EPYC 9R45).", "Our DFT code, r²SCAN DFPT Γ-point phonons, permittivity and Born charges with their ground state (10 atoms, 100 k-points, 8×8×8 k-mesh for the density and further k-points of its own for the field's response): 2.5 min on 4 vCPUs (Intel Xeon 6975P-C).", "pydefect, finite-size charge corrections, 19 runs: 2 to 3 s each on 4 vCPUs, summing to 44 s.", "Its runs, timed or not, include those on the perfect crystal, and the semilocal search for the defect's structures."]}}